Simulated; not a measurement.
{"formula": "CuGa3As2Te2", "space_group": "P-4m2", "property": "point defect", "of": {"defect": "Te on As's site"}, "method": {"name": "r²SCAN+rVV10 supercell at one k-point, searched from several starting structures in PBEsol, corrected for its size, and set against HSE06's band edges", "program": "VASP 6.6.1, with our DFT code for the band edges and the permittivity, and pydefect 0.10.1 for the correction", "known_error": "This sort of defect wasn't checked systematically, but donors' levels deeper than 0.1 eV were 0.4 eV from measured ones on average, and anion vacancies' 0.6 eV; formation energies were 0.5 eV off for Schottky and Frenkel pairs, nearly all in halides, and a like calculation of neutral oxygen vacancies was 0.8 eV off."}, "notes": ["Charges from +1 to −1 were calculated, in a supercell of 64 atoms whose images lie 11.6 Å apart. There, at one mean-value k-point, away from Γ, VASP relaxed eleven defect structures with PBEsol, and then, with r²SCAN+rVV10, the best at each charge that the defect held. A relaxation stops, often at its first step in the second functional, once it is predicted to gain under 4 meV more in the first or 8 meV in the second, and that gain is counted. One that runs out of steps may have up to 50 meV left. The size correction (after Kumagai and Oba) uses a static permittivity of 12.3 to 12.5 by axis, from our DFT code's perturbation theory with r²SCAN. That functional gives this crystal a direct gap of only 0.42 eV, so the permittivity is a rough one, from a coarse k-mesh that avoids the points of high symmetry.", "Only the nearest neighbours are listed, so longer bonds may be left out.", "The remaining notes are on the crystal's structure and ground state.", "r²SCAN+rVV10 puts Cu's and Ag's filled d levels too high, so such a compound's gap is typically 0.6 to 1.1 eV too narrow, and can close.", "With spin–orbit coupling a gap in r²SCAN+rVV10 is usually too narrow, so it needn't be nearer the real one than the gap without."], "structure": {"cell": {"a": 4.098, "c": 11.733}, "sites": [["Cu", "1a", 0, 0, 0], ["Ga", "1d", 0, 0, 0.5], ["Ga", "2f", 0.5, 0.5, 0.2653], ["As", "2g", 0, 0.5, 0.3822], ["Te", "2g", 0, 0.5, 0.8742]], "relaxed_in": "r²SCAN+rVV10", "starting_structure": "a calculated one, made by putting other elements into a structure from the Materials Project or the Crystallography Open Database and relaxing it with the learned potential PET-OMat"}, "values": {"host_band_gap_eV": 0.93, "stable_charges": [1, 0], "transition_levels": [{"charges": "+1/0", "above_valence_band_eV": 0.92, "below_conduction_band_eV": 0.01, "kind": "shallow donor"}], "formation_energy_with_fermi_level_at_valence_band_top_eV": {"+1": 0.2, "0": 1.12, "-1": 2.56}, "formation_energy_with_fermi_level_in_mid_gap_eV": 0.67, "growth_for_these_energies": {"favours_the_defect": "most", "chemical_potentials_from_elements_at_0_K_eV": {"Te": -0.28, "As": -0.33}, "in_equilibrium_with": ["the phases into which the crystal would decompose, in its place", "solid GaAs from the Materials Project", "solid GaTe from the Materials Project"]}, "opposite_growth": {"chemical_potentials_from_elements_at_0_K_eV": {"Te": -0.2, "As": 0.0}, "in_equilibrium_with": ["the phases into which the crystal would decompose, in its place", "elemental As", "elemental Cu", "solid GaAs from the Materials Project", "solid CuGaTe₂ from the Materials Project"], "adds_to_formation_energy_eV": 0.25}}, "ground_state": {"method": "r²SCAN+rVV10", "program": "our DFT code", "energy_above_hull_meV_per_atom": 16, "magnetic_order": "none"}, "notes_on_the_results": {"notes": ["Aligned by the mean electrostatic potential, HSE06's valence-band top lies 0.34 eV below r²SCAN+rVV10's, and its conduction-band bottom 0.20 eV above r²SCAN+rVV10's, whose gap is 0.40 eV with the supercell's settings. These values leave out spin–orbit coupling, which narrows the ground state's gap by 0.12 eV. Unless it is said below, a deep level stays put while those edges move, so its depth changes by that edge's shift.", "The level (+1/0) is shallow: no deeper state of its electron was found by a search that began in PBEsol, and a hydrogen-like model with a calculated band mass of 0.082 free-electron masses binds it by under 0.01 eV. No negative state was found to be stable in the gap (though the crossing (+1/−1) lies only 0.25 eV inside the conduction band).", "At a charge of +1, it has 4 Ga at 2.69 Å, where As had 4 Ga at 2.47 Å.", "At a charge of −1 it or the atoms near it can rearrange, but the best such structure that was found misses being stable by 0.51 eV where it comes nearest: it has 3 Ga at 2.65 Å, where As had 4 Ga at 2.47 Å (of which 1 Ga is now 3.78 Å away), and one Ga atom has moved 1.5 Å away from the defect's site.", "These energies put the crystal 16 meV per atom above its competing phases of other formulas, which is within the functional's error, so it is taken as level with them, which narrows the chemical potentials' range or fixes them.", "At a charge of −1 the extra electrons spread widely from each of the search's usual starting structures that settled in PBEsol, whose conduction band lies too low. So four distorted starting structures were relaxed again at a k-point where that band lies 0.78 eV higher. The lowest structure that kept those electrons localised was relaxed in r²SCAN+rVV10 at the usual k-point, and kept them there too."]}, "run_times": {"this_property": ["Our DFT code, r²SCAN single point, 2 runs (8 atoms): 11 s (50 k-points) and 14 s (196 k-points) on 4 vCPUs (AMD EPYC).", "Our DFT code, r²SCAN single point with band energies, 3 runs (8 atoms): from 11 s (147 k-points, bands at 4 k-points) to 30 s (128 k-points, bands at 85 k-points) on 4 vCPUs (AMD EPYC), summing to 54 s.", "Our DFT code, HSE06 single point with band energies (8 atoms, 147 k-points, bands at 3 k-points): 2.0 min on 16 vCPUs (AMD EPYC).", "Our DFT code, HSE06 single point (8 atoms, 147 k-points): 60 s on 16 vCPUs (AMD EPYC).", "Our DFT code, r²SCAN DFPT permittivity and Born charges with their ground state (8 atoms, 50 k-points): 6.3 min on 4 vCPUs (AMD EPYC).", "Our DFT code, r²SCAN DFPT Γ-point phonons with their ground state (8 atoms, 50 k-points): 22 min on 4 vCPUs (AMD EPYC).", "pydefect, finite-size charge corrections, 11 runs: 2 to 3 s each on 4 vCPUs, summing to 24 s.", "Its runs, timed or not, include those on the perfect crystal, and any on an element, but not those behind its hull of competing phases."]}}